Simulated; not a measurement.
{"property": "migration barrier of a dopant or an impurity", "host": "HfSiO4", "host_structure": "zircon-type", "guest": "W", "defect": "interstitial W", "charge": 6, "unpaired_electrons": 0, "choice_of_charge": "A rough first look in r²SCAN tried the charges +6, +5, +4, +3 and +2. This one was taken as the lowest of those over part of the gap. It needn't be the stable one at a given Fermi level.", "definition": "The highest point of the lowest path that was found on which the guest can travel without end in at least one direction, counted from the defect's lowest form (a form is a relaxed local minimum), at a fixed charge and spin. As for diffusion in equilibrium, the path needn't pass through that form, though a guest that starts there has to get out of it first. The guest may take a host atom's site while that atom stays beside it (within 3.3 Å for the lowest form, unless the path has a lower one, and about 4.7 Å on the way, or 0.3 Å more in the larger cell). It leaves out the energy to form the defect, and any trapping at others.", "method": "Plane-wave PAW DFT in our DFT code, on the host's r²SCAN lattice, with the supercell fixed and all atoms free. Forms were relaxed from many starts and joined by climbing-image elastic bands, in r²SCAN at 420 eV, in 96 sites with one mean-value k-point. The search then went on from its low forms and hops in 324 sites with the Γ point. In all it took 150 relaxations and 134 bands in r²SCAN. r²SCAN's barrier is from single points on the deciding structures, at 520 eV with one mean-value k-point. HSE06's adds to each of those the change from r²SCAN to HSE06 in the 96-site cell, where both relaxed the forms and the bands. HSE06 had no search of its own. The barrier has no spin polarisation. Single points at 420 eV, with the searches' k-points, then tested the lowest form and the highest saddle against r²SCAN's triplet and, if that lay under 2.5 eV above, against a start with opposite spins. Warnings about magnetism can come from those. A charged cell has a uniform background, and no correction, which would nearly cancel in a barrier. There is no zero-point, thermal, spin–orbit or added dispersion term.", "known_errors": "Against measured barriers of interstitials, r²SCAN missed 13 in covalent semiconductors, mostly silicon, by 0.11 eV on average (at worst 0.75 too low); 5 of H, Li and He in TiO₂, SnO₂ and In₂O₃ by 0.42 eV on average (at worst 1.15 too low); and 10 loosely measured ones, most in nitrides, by 0.43 eV on average (at worst 1.15 too low). HSE06 did about as well. None was of a halogen or in HfO₂, ZrO₂ or Al₂O₃, and a measured barrier can include trapping or be along a harder direction. The search can miss a lower form or path. A second one, with other random starts and twice the effort, moved 3 of 97 barriers by over 0.1 eV. VASP, on the same structures, came within 0.02 eV of 18 r²SCAN barriers of closed-shell defects in hosts with a gap, on average, and 0.11 at worst.", "migration_barrier_eV": {"r2SCAN": 1.37, "HSE06": 1.44}, "r2SCAN_barrier_is_for_travel": "along [0 0 1]", "directions": {"about": "These are r²SCAN's as relaxed, and those by extent count from form A. Directions and planes are in the conventional cell, and stand for their equivalents, which together may span more dimensions than one path does. All but the lowest had a lighter search, and so are upper bounds.", "r2SCAN_barriers_by_extent_of_travel_eV": {"along [0 0 1]": 1.37, "in all three dimensions": 2.03}}, "path": {"about": "Structures and energies here are r²SCAN's as relaxed, before the final single points, and energies count from form A. A letter stands for all of a form's copies by symmetry, and a hop may be taken either way. Up to five of the lowest forms are listed, with those on the path. Other atoms than those named may lie well off their sites.", "forms": {"A": {"r2SCAN_energy_eV": 0.0, "is": "W between the sites. Nearest to the guest are 4 O at 1.76 to 1.84 Å."}, "B": {"r2SCAN_energy_eV": 0.16, "is": "W between the sites. Nearest to the guest are 4 O at 1.80 to 1.83 Å."}, "C": {"r2SCAN_energy_eV": 0.86, "is": "W between the sites. Nearest to the guest are 5 O at 1.76 to 2.02 Å."}, "D": {"r2SCAN_energy_eV": 0.87, "is": "W between the sites. Nearest to the guest are 5 O at 1.76 to 1.99 Å."}, "E": {"r2SCAN_energy_eV": 0.89, "is": "W between the sites, with a displaced Si atom 3.3 Å from it. Nearest to the guest are 6 O at 1.85 to 2.07 Å."}}, "hops": [{"hop": 1, "between": ["B", "A"], "largest_moves": "W by 0.7 Å", "r2SCAN_energies_along_it_eV": [0.16, 0.28, 0.22, 0.07, 0.0]}, {"hop": 2, "between": ["D", "B"], "largest_moves": "Si by 1.4 Å", "r2SCAN_energies_along_it_eV": [0.87, 1.11, 1.36, 1.26, 0.75, 0.16]}, {"hop": 3, "between": ["D", "C"], "largest_moves": "Si by 0.8 Å and O by 0.8 Å", "r2SCAN_energies_along_it_eV": [0.87, 1.03, 1.36, 1.05, 0.86]}, {"hop": 4, "between": ["C", "C"], "largest_moves": "W by 0.9 Å", "r2SCAN_energies_along_it_eV": [0.86, 1.14, 1.35, 1.37, 1.07, 0.86], "is_the_highest": true}], "a_sequence_of_hops_that_repeats": [1, 2, 3, 4, 3, 2, 1], "at_the_highest_saddle": "Nearest to the guest are 5 O at 1.76 to 2.07 Å."}, "r2SCAN_as_relaxed_by_sites_in_the_supercell_eV": {"96": 1.52, "324": 1.37, "96, for the larger cell's form and saddle": 1.32}, "structures": {"about": "The cells are the host's r²SCAN ones. The atoms are those within 4.5 Å of the guest, in Å from it, as r²SCAN relaxed them. The saddle needn't lie beside the lowest form.", "space_group": "I4_1/amd (141)", "conventional_cell_ang": [[6.582, 0.0, 0.0], [0.0, 6.582, 0.0], [0.0, 0.0, 5.971]], "supercell_ang": [[-9.872, 9.872, 8.957], [9.872, -9.872, 8.957], [9.872, 9.872, -8.957]], "lowest_form": ["W 0.00 0.00 0.00", "O -1.40 1.04 -0.30", "O 1.40 1.04 0.30", "O 0.24 -0.50 -1.76", "O -0.24 -0.50 1.76", "O -1.74 -1.50 -0.33", "O 1.74 -1.50 0.33", "Hf -1.75 -0.25 -2.47", "Hf 1.75 -0.25 2.47", "O -0.42 3.09 1.16", "O 0.42 3.09 -1.16", "Si -2.92 -1.52 0.77", "Si 2.92 -1.52 -0.77", "O -2.91 -0.42 1.90", "O 2.91 -0.42 -1.90", "O -1.64 1.82 -2.67", "O 1.64 1.82 2.67", "Hf -1.66 3.17 -0.76", "Hf 1.66 3.17 0.76", "O 0.48 -3.57 -1.14", "O -0.48 -3.57 1.14", "O -1.66 -2.37 -2.70", "O 1.66 -2.37 2.70", "O -1.62 1.76 3.25", "O 1.62 1.76 -3.25", "Si -1.64 3.02 2.23", "Si 1.64 3.02 -2.23", "Hf 1.59 -3.68 0.90", "Hf -1.59 -3.68 -0.90", "O -3.69 -0.10 -1.85", "O 3.69 -0.10 1.85", "Hf -1.66 -0.25 3.79", "Hf 1.66 -0.25 -3.79", "O -0.44 -0.25 -4.19", "O 0.44 -0.25 4.19", "O -2.85 3.02 1.14", "O 2.85 3.02 -1.14", "O -1.53 -2.31 3.36", "O 1.53 -2.31 -3.36", "O -2.87 -3.14 1.25", "O 2.87 -3.14 -1.25", "Si 1.58 -3.52 -2.31", "Si -1.57 -3.52 2.31"], "highest_saddle": ["W 0.00 0.00 0.00", "O -1.39 0.08 -1.06", "O 0.11 -1.53 0.86", "O 1.90 -0.04 -0.49", "O -0.01 2.00 0.23", "O -1.02 0.50 1.73", "O 0.55 -1.20 -2.15", "O 1.89 0.74 1.73", "Si -1.31 2.09 1.31", "O 0.81 1.95 -2.00", "Si 2.05 -1.37 -1.59", "Hf 2.27 -1.44 1.54", "O -2.52 -1.55 1.05", "Hf 2.23 2.21 -0.14", "Hf -1.36 2.22 -1.78", "O -1.51 -2.57 -1.28", "O -2.47 2.20 0.23", "O 2.23 -2.49 -0.46", "Hf -1.27 -1.40 2.93", "O 0.85 -1.31 3.27", "Hf -1.31 -1.32 -3.16", "Si -2.57 -2.62 -0.12", "O -1.25 0.81 -3.50", "Si 1.99 1.97 2.85", "O -1.22 3.09 2.52", "O 2.04 3.20 1.77", "Si 2.02 1.98 -3.11", "O 3.25 2.00 -2.02", "O -1.10 -3.38 2.49", "O 3.15 -1.24 -2.72", "O 2.06 -3.42 1.83", "O -3.31 -1.13 -2.71", "O -3.36 2.01 -2.06", "O 4.18 -1.22 0.98", "O 0.78 1.97 3.93", "O -1.20 4.15 -1.22"]}, "warnings_in_any_run_including_those_set_aside": {"cutoff_below_recommended": "The cutoff of 420 eV is below the recommended 500 eV.", "changed_orbitals": "An atom's p, d or f electrons moved to other orbitals or atoms between two SCF runs.", "neb_end_point": "The last end point is at least 0.199 eV higher than another geometry on the same side of the energy maximum, so the barrier from this end point is underestimated."}, "run_times": ["a first look at one charge, with several r²SCAN relaxations side by side, in our DFT code (97 atoms): 512 s on 16 vCPUs (AMD EPYC).", "a stretch of the search, which is many r²SCAN relaxations and elastic bands, in our DFT code, 4 runs (97 to 325 atoms): 1,091 to 6,336 s each on 16 vCPUs (AMD EPYC).", "r²SCAN single point, in our DFT code, 2 runs (97 atoms): 23 to 24 s each on 16 vCPUs (AMD EPYC).", "r²SCAN single point, at the higher cutoff and on the finer mesh, in our DFT code, 5 runs (325 atoms): 162 to 186 s each on 16 vCPUs (AMD EPYC).", "relaxations in r²SCAN and then in HSE06, in our DFT code, 2 runs (97 atoms): 96 to 102 s each on 16 vCPUs (AMD EPYC).", "elastic bands in r²SCAN and then in HSE06, with their ends' relaxations, in our DFT code, 3 runs (97 atoms): 385 to 674 s each on 16 vCPUs (AMD EPYC).", "HSE06 single point, in our DFT code (97 atoms): 97 s on 16 vCPUs (AMD EPYC).", "r²SCAN single points that test a closed shell against spin-polarised states, in our DFT code, 3 runs (97 to 325 atoms): 58 to 334 s each on 16 vCPUs (AMD EPYC)."]}